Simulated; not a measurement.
{"formula": "Nd2CuO4", "space_group": "I4/mmm", "property": "the optical frequencies, with the atoms that move in each", "method": {"name": "lattice dynamics at Γ, starting from the crystal as relaxed in vdW-DF2", "program": "VASP 6.6.1", "run_in": "vdW-DF2", "as_run": ["VASP calculated the vibrations at Γ from displacements in vdW-DF2, for the relaxed crystal, in its magnetic order."], "in_general": "The harmonic frequencies at the zone centre of the primitive cell are calculated in the ground state's own method and magnetic order, for a metal or an insulator. They leave out the longitudinal shift, anharmonicity and the rest of the zone, so they can't show that a crystal is stable. Against 15 or more crystals' measurements, r²SCAN's and HSE06's highest frequency was typically 2 or 3% off, more if soft. Our DFT code gives the force constants, or VASP the forces on displaced atoms, from which our own scripts take them. The scripts impose the crystal's symmetry and the acoustic sum rule, and find the modes.", "caveats": ["The ground state's runs didn't search the filling of the open d or f shell, so a state of lower energy, perhaps with a gap, may have been missed.", "Our PAW files hold the 4f electrons of Nd in the core, as those of a trivalent ion, so its 4f moments and levels are left out unless a method treats that shell by name."]}, "notes": ["VASP calculated the vibrations at Γ from displacements in vdW-DF2, for the relaxed crystal, in its magnetic order."], "values": {"lowest_optical_vibration_at_Γ_in_cm⁻¹": 105, "highest_vibration_at_Γ_without_the_longitudinal_shift_in_cm⁻¹": 475}, "structure": {"cell": {"a": 4.062, "c": 12.561}, "sites": [["Nd", "4e", 0, 0, 0.3498], ["Cu", "2a", 0, 0, 0], ["O", "4c", 0, 0.5, 0], ["O", "4d", 0, 0.5, 0.25]], "relaxed_in": "vdW-DF2", "starting_structure": "a measured one from the Crystallography Open Database"}, "notes_on_the_results": {"notes": ["Optical vibrations at Γ in cm⁻¹, each with the element that has the largest share of its kinetic energy: 105 (×2, 47% Cu), 115 (×2, 99% Nd), 122 (79% Cu), 212 (100% Nd), 223 (86% O), 226 (100% O), 239 (×2, 75% O), 318 (100% O), 321 (×2, 89% O), 433 (×2, 90% O), 471 (97% O), 475 (×2, 99% O).", "Each element's frequency in cm⁻¹, if one of its atoms moved in every primitive cell, all in step, with the other atoms held, as a root mean square over sites and directions: Nd 135, Cu 178 and O 350. The root mean square of all the frequencies at Γ, with the three acoustic ones as zero, is 283 cm⁻¹."]}, "run_times": {"this_calculation": ["VASP, vdW-DF2 forces in one displaced cell for Γ phonons, 9 runs (7 atoms, 864 k-points, spin-polarised): 2.4 to 7.0 min each on 16 vCPUs, summing to 40 min."]}}